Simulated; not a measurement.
{"formula": "Rb4IO6", "space_group": "R-3c", "property": "band gap", "method": {"name": "HSE06, without phonons or spin–orbit coupling", "program": "dft", "known_error": "We have no test on such magnets, and in our tests on 44 magnetic insulators of 3d metals HSE06 missed the measured gap by 0.7 eV on average."}, "notes": ["HSE06 with spin–orbit coupling isn't set up here for magnets.", "Spin–orbit coupling, which is left out, may change this gap.", "The remaining notes are on the crystal's structure and ground state.", "Without a U, r²SCAN can turn an insulating oxide or halide with moments into a metal.", "r²SCAN can give a metal moments that are too large, or that the real one lacks, and can choose the wrong order."], "caution": "The crystal's structure or ground state is in some doubt; see the notes after the results.", "structure": {"cell": {"a": 10.622, "c": 13.708}, "sites": [["Rb", "6a", 0, 0, 0.25], ["Rb", "18e", 0.349, 0, 0.25], ["I", "6b", 0, 0, 0], ["O", "36f", 0.0123, 0.1513, 0.4207]], "relaxed_in": "r²SCAN", "starting_structure": "a calculated one from the Alexandria database"}, "values": {"band_gap_eV": 0.8, "gap_type": "direct", "valence_top_at": "Γ", "conduction_bottom_at": "Γ", "least_direct_gap_eV": 0.8, "band_gap_with_spin_orbit_eV": null, "sizes_of_the_largest_moments_within_atomic_spheres_μB": {"O": 0.16}}, "ground_state": {"method": "r²SCAN", "program": "dft", "energy_above_hull_meV_per_atom": 43, "band_gap_eV": 0.0, "band_gap_with_spin_orbit_eV": 0.0, "magnetic_order": "ferromagnetic", "kind_of_order_is_decided_in_this_method": false}, "notes_on_the_results": {"notes": ["Both edges belong to the minority spin.", "The structure was relaxed as a metal's, since r²SCAN leaves it no gap.", "The remaining notes are on the crystal's structure and ground state.", "The magnetic order is undecided, since the lowest states are too close to rank with confidence.", "The ground state's Fermi level lies about 0.1 eV below a gap of about 2.7 eV, with 2 holes between them for every 22 atoms."]}, "run_times": {"this_property": ["HSE06 single point (22 atoms, 32 k-points, spin-polarised): 62 s on 16 vCPUs (Intel Xeon).", "HSE06 single point with band energies (22 atoms, 32 k-points, bands at 3 k-points, spin-polarised): 2.8 min on 16 vCPUs (Intel Xeon).", "Together these used 61 vCPU-minutes."]}}